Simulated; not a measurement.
{"formula": "NbCoGa5", "space_group": "P4/mmm", "property": "optical response and colour of a metal", "method": {"name": "r²SCAN", "program": "dft", "known_error": "In our tests on 21 metals, its reflectance near 633 nm missed the measured one by 4 percentage points in the median, but by 19 to 28 in copper, TiN and AuAl₂, and in an earlier test by 38 in VN."}, "notes": ["The spectrum is that of independent particles, without local fields or spin–orbit coupling. The free electrons' damping isn't calculated, but taken as 0.1 eV. The transitions between bands are smeared by 0.1 eV, and their lifetimes, which would smooth peaks and dips, are left out.", "A reflectance is a flat surface's at normal incidence, and the colour is that of its mirror reflection in daylight. They and ε are means over polarisations. The film is free-standing and has that mean ε, and the sunlight is AM1.5G. The sphere is far smaller than the wavelength, and a value for a range is a mean over photon energy. The dip is the lowest clear local minimum from 390 to 750 nm, and its place is only rough.", "The lowest plasmon is taken as the first energy at which ε₁ rises through zero with an ε₂ under 2, or under 5 if that zero is sharp. The strongest peak of energy loss can lie far higher. Over 8 eV ε₁ often grazes zero, so the plasmon can be many eV wide, and another zero could have counted. Its energy hasn't been tested against measurement.", "The remaining notes are on the crystal's structure and ground state.", "r²SCAN puts the magnetic metals Cr, Fe and Co too low in energy beside many of their compounds, so one that has been made can seem unstable, most of all where that element is among its competing phases."], "structure": {"cell": {"a": 4.067, "c": 6.417}, "sites": [["Nb", "1a", 0, 0, 0], ["Co", "1b", 0, 0, 0.5], ["Ga", "1c", 0.5, 0.5, 0], ["Ga", "4i", 0, 0.5, 0.2999]], "relaxed_in": "r²SCAN", "starting_structure": "a calculated one from the Alexandria database"}, "values": {"unscreened_plasma_energy_of_free_electrons_eV": 4.95, "least_unscreened_plasma_energy_over_polarisations_eV": 3.32, "polarisation_of_plasmon_and_onset": "across c", "lowest_plasmon_eV": 15.54, "interband_onset_eV": null, "reflectance_percent": {"450 nm": 47, "550 nm": 49, "633 nm": 49, "650 nm": 49}, "permittivity_at_633_nm": {"ε1": 1.7, "ε2": 20}, "dip_in_reflectance": {"wavelength_nm": 400, "reflectance_percent": 42}, "interband_ε2": {"0.5 eV": 47, "0.75 eV": 27, "1 eV": 17, "1.25 eV": 19, "1.5 eV": 18, "2 eV": 18, "3 eV": 13, "5 eV": 15}, "colour_CIELAB": {"L*": 75, "a*": -3, "b*": 1, "C*": 3}, "sunlight_absorbed_by_an_opaque_piece_percent": 43, "daylight_through_a_10_nm_film_percent": 24, "width_of_hyperbolic_range_eV": 0.0, "absorption_of_a_small_sphere_in_water_um2_per_um3": {"400 to 700 nm": 14, "700 to 1350 nm": 6.5}, "mean_interband_ε2_from_800_to_2500_nm": 24}, "ground_state": {"method": "r²SCAN", "program": "dft", "energy_above_hull_meV_per_atom": 76, "magnetic_order": "none"}, "notes_on_the_results": {"notes": ["The free electrons' plasma energy is 4.95 eV (5.6 across c and 3.3 along c). The plasmon is given for light polarised across c, where the crystal conducts best. That polarisation's ε₁ first rises through zero at 1.79 eV, but with an ε₂ of 13 that is too damped to count as a plasmon. The lowest zero that is sharp, or has little loss, is the plasmon at 15.54 eV.", "Up to 8 eV, the mean ε₂ of the transitions between bands has a local peak of 18 at 4.0 eV. For light polarised across c, the ε₂ of the transitions between bands is already over 1 at 0.3 eV, the lowest energy that is looked at, so no onset is given. A clear window, in which it stays under 1 just above the plasmon, is looked for only where the plasmon lies under 5 eV.", "At 633 nm, by axis, ε is 3.1 + 12i across c and −0.96 + 35i along c. Depending on the polarisation, it reflects 41% across c and 63% along c, a contrast of 21 points by the unrounded values.", "The absorption of a small sphere of it in water has no strong, clear peak between 0.5 and 5 eV, but rises to 36 μm² per μm³ by 5 eV. The sphere's plasmon needs ε₁ near −3.5 and a small ε₂.", "From 0.81 eV to 1.78 eV, ε₁ is negative for one polarisation and positive for another, and that is the widest of several such stretches. But to count as hyperbolic it has to be larger in size than ε₂ in both, and no such range is 0.05 eV wide. Within that stretch it comes nearest at 1.06 eV, where ε is −18 + 21i across c and 17 + 22i along c."]}, "run_times": {"this_property": ["r²SCAN single point with independent-particle optics (7 atoms, 576 k-points, 91 bands, k·p interpolation between the k-points): 49 s on 4 vCPUs (AMD EPYC)."]}}